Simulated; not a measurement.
{"formula": "PtAu3", "space_group": "C2/m", "property": "electric field gradients and quadrupole couplings", "method": {"name": "r²SCAN", "program": "dft", "known_error": "These runs use's own PAW data, which differ from the ground state's."}, "notes": ["The gradients are for atoms at rest. Vzz is the tensor's principal value of largest size. A coupling is the size of eQVzz/h, for the isotope's tabulated quadrupole moment Q (Stone, IAEA, INDC(NDS)-0833, 2021). A site's number counts its element's sites in the structure's order.", "Spin–orbit coupling is left out, which can move the gradients at and beside Pt and Au. In our tests it moved some heavy elements' by next to nothing, and Bi's in Bi₂Se₃ by over half.", "We haven't compared a gradient at Pt with measurement, so the known error doesn't cover it."], "caution": "Some of these results are doubtful; see the notes after them.", "structure": {"cell": {"a": 9.522, "b": 2.912, "c": 4.959, "beta": 100.56}, "sites": [["Pt", "2a", 0, 0, 0], ["Au", "2d", 0, 0.5, 0.5], ["Au", "4i", 0.2532, 0, 0.7536]], "relaxed_in": "r²SCAN", "starting_structure": "a calculated one from the Alexandria database"}, "values": {"sites": {"Pt": {"Vzz_1e21_V_per_m2": -3.97, "asymmetry": 0.03}, "Au1": {"Vzz_1e21_V_per_m2": -6.49, "asymmetry": 0.51, "Vzz_axis": "at 50° to its shortest bond (to Au)", "isotope": "197Au", "quadrupole_coupling_size_MHz": 85.9, "highest_NQR_line_MHz": 44.7}, "Au2": {"Vzz_1e21_V_per_m2": -4.23, "asymmetry": 0.03, "Vzz_axis": "at 37° to its shortest bond (to Pt)", "isotope": "197Au", "quadrupole_coupling_size_MHz": 56.0, "highest_NQR_line_MHz": 28.0}}}, "ground_state": {"method": "r²SCAN", "program": "dft", "energy_above_hull_meV_per_atom": 22, "magnetic_order": "none"}, "notes_on_the_results": {"notes": ["By Löwdin's projections in the DFT code, Au1's d orbitals hold 9.73 electrons, and dxy + dx²−y² − (dxz + dyz)/2 − dz² is +0.02, with z along the axis of Vzz; Au2's d orbitals hold 9.75 electrons, and dxy + dx²−y² − (dxz + dyz)/2 − dz² is +0.01, with z along the axis of Vzz. These counts move charge from anions to cations, so they compare only between sites with like neighbours, and to about 0.03 electron. A positive imbalance makes Vzz more positive, but uneven p orbitals, which aren't counted, often outweigh it.", "The gradient at Pt is what is left of large parts that cancel.", "The gradient at Au1 and Au2 is less sure than the known error says. Those of linear gold(I) were 11 to 38% too small, and those of square-planar gold(III) up to 1.9 mm/s off, most of all where the measured one is near zero.", "At Pt, a coarser mesh of k-points may change the gradient by up to a quarter, or by 0.04 × 10²¹ V/m² where it is small."]}, "run_times": {"this_property": ["r²SCAN single point with electric field gradients (4 atoms, 16,000 k-points): 92 s on 16 vCPUs (Intel Xeon).", "r²SCAN single point with electric field gradients on a coarser k-mesh as a check (4 atoms, 5,488 k-points): 2.0 min on 4 vCPUs (Intel Xeon).", "r²SCAN single point (4 atoms, 3,430 k-points): 17 s on 16 vCPUs (AMD EPYC).", "Together these used 37 vCPU-minutes."]}}